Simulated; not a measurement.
{"material": "amorphous SiO₂/largely crystalline HfO₂ with an oxide layer of Nd, at 3.6×10¹⁴ cations/cm²", "family": "thinner and thicker dipole layers between amorphous silica and largely crystalline hafnia", "design": {"dopant": "Nd", "codopant": null, "share": 50, "cations": 4}, "added_cations_1e14_per_cm2": {"Nd": 3.63}, "method": "Learned potentials made this structure. NEP89 quenched the two films, and PET-MAD relaxed them, and then, with every mass set to 25 u, melted the middle of the stack at 5000 K, held it at 3200 K for 4.5 ps, cooled it to 1400 K in 9 ps and then to 100 K, and relaxed it. r²SCAN in our DFT code at 500 eV (PAW, Γ point, dipole correction) then relaxed it for up to 12 steps, towards 0.12 eV/Å. Atoms tagged 0 stayed where the potentials put them, and those tagged 2 moved as one body. The undoped stacks' and crystalline oxides' values were calculated beforehand in our DFT code, with the same PAW files. A threshold shift is the vacuum step of a blank, which is the same stack with a layer of HfO₂, less this stack's. The learned potential is poor for open 4f shells, so it melted La in place of Nd, and only the DFT relaxation tells the two apart. There Nd is trivalent, with its 4f electrons held in the core, so their levels are left out of the gap. The blank's layer has as many cations as this one. What HSE06 adds to the blank is taken from a blank with eight. No cell was tested for whether bonds still join the silica to the hafnia.", "check_against_measurements": "At this dose the method failed its check. With La, Al and Y, mean shifts from the blank were 0.165 V off, where predicting no shift gives 0.166, though the three came out in the measured order. From the stack with no layer, which wasn't the check's zero, they were 0.05 V off. The measured values were interpolated or scaled from other doses, and the other elements and quantities are unchecked at this one. No measured shift was compared for Nd.", "limits": "There is no silicon channel, gate metal or fixed charge, and the layer was put at the interface by hand. The potentials have no explicit long-range electrostatics. PET-MAD's energies favour large dipoles more than r²SCAN's do, so it probably exaggerates differences between layers. The slab's free faces can set its gap. The melt's height is fixed by an assumed volume for each oxide, which the added thickness mostly repeats.", "note": "This is one small glass. Its step scatters from glass to glass by 0.6 to 1.2 V, depending on the layer, so only the mean of many is a prediction. A state's shares are as our DFT code divides it among the atoms, and another division would give other shares.", "caution": "Some of these results are doubtful; see the notes after them.", "zero_of_the_shifts": "The blank only adds HfO₂ to HfO₂, which should shift nothing, yet its vacuum step lies 0.21 ± 0.05 V from that of the stack with no layer, for an unknown cause. So the zero of these shifts is unsure by about that much, and those from the blank were mostly more negative than the measured ones.", "threshold_shift_of_all_cells_V": {"mean": -0.3, "standard_error": 0.073, "cells": 127, "mean_from_the_stack_with_no_layer": -0.086}, "r2SCAN": {"vacuum_step_hafnia_less_silica_eV": -0.36, "slab_gap_eV": 4.34, "highest_filled_state_shares": {"Si": 0.0, "O": 0.96, "Hf": 0.04, "Nd": 0.0}, "lowest_empty_state_shares": {"Si": 0.01, "O": 0.41, "Hf": 0.56, "Nd": 0.02}, "threshold_shift_V": -0.987, "largest_force_left_eV_per_angstrom": 0.061, "dopants": {"Nd": {"effective_coordination_number": 5.51, "oxygen_bond_angstrom": 2.39, "share_of_its_oxygens_on_Si": 0.53, "share_of_its_oxygens_on_Hf": 0.58}}, "Si_O_Si_bridges": 43, "oxygens_on_one_Si": 10, "O_O_bonds": 0}, "structure_from_the_learned_potentials": {"cell_angstrom": [10.5, 10.5, 28.0], "elements": "Si O Si O O Si Si O Si O O O O Si O Si O O O O Si O Si O O Si Si Si O O O O Si O O Si O O O Si O O O Si O Si O O O O O O O Si Si O O O O O O O Si Si Si O Si O O Si O O Hf Hf Hf Hf Hf O O O Hf Hf O Hf Hf O O O O O O Hf O O O O O O Hf Hf O Hf O O O O O O Hf O O O Hf O Hf O Hf Hf O O O O O Hf O Hf O O O O O Hf Hf O Hf Hf O O O O O O O O Nd O O Nd O Nd O Nd O O", "tags": "1111001010010000000001011110000101010010101000101011001100011111111100112221222221112211211212121111121211121212221211212212121212211221211121221111111111", "positions_angstrom": [[7.745, 5.046, 9.012], [4.741, 4.351, 11.636], [2.84, 1.165, 11.017], [0.021, 5.906, 13.986], [0.617, 8.298, 5.826], [5.634, 7.336, 8.506], [4.239, 5.753, 12.255], [6.863, 6.361, 8.956], [0.421, 7.443, 13.689], [8.092, 10.269, 7.902], [0.619, 5.64, 5.961], [5.274, 8.012, 9.916], [3.835, 1.949, 5.335], [0.667, 4.243, 6.791], [4.625, 6.351, 7.68], [8.202, 0.136, 6.307], [4.425, 3.103, 7.577], [7.179, 9.641, 5.496], [0.771, 4.534, 8.39], [8.822, 2.155, 8.536], [4.677, 1.736, 8.415], [7.569, 4.347, 10.467], [8.435, 2.931, 7.169], [2.088, 8.585, 10.039], [5.701, 6.643, 12.197], [2.006, 7.338, 11.066], [4.621, 9.869, 13.059], [1.352, 7.004, 6.422], [7.817, 1.752, 6.185], [5.42, 7.312, 5.334], [9.778, 3.491, 6.469], [8.616, 10.111, 12.603], [3.579, 0.453, 5.978], [9.874, 1.822, 12.258], [2.006, 3.444, 6.359], [6.119, 7.944, 11.308], [9.753, 10.49, 5.827], [1.272, 7.04, 8.055], [5.761, 9.301, 12.066], [5.799, 8.831, 5.9], [7.153, 1.911, 12.454], [2.869, 7.014, 5.873], [3.57, 0.149, 12.106], [7.788, 0.97, 8.95], [6.238, 1.427, 8.739], [0.658, 9.84, 6.323], [0.368, 4.093, 11.599], [2.009, 0.063, 5.769], [10.077, 9.23, 10.38], [0.725, 9.852, 7.932], [8.132, 0.644, 10.455], [0.764, 8.321, 14.942], [3.978, 0.544, 7.556], [3.627, 3.347, 6.181], [9.032, 8.912, 11.617], [1.591, 0.53, 10.17], [5.976, 8.555, 7.493], [4.214, 4.76, 5.582], [7.401, 4.099, 7.692], [1.628, 7.682, 12.579], [9.666, 7.86, 12.668], [3.912, 1.718, 9.899], [0.674, 2.826, 12.499], [0.382, 5.98, 8.949], [8.462, 1.102, 11.995], [3.343, 6.479, 11.092], [0.961, 9.674, 9.568], [9.251, 5.795, 9.031], [4.566, 9.791, 5.417], [4.319, 6.324, 6.078], [2.121, 2.217, 12.01], [0.77, 6.43, 10.443], [6.876, 4.5, 21.134], [9.464, 2.747, 22.233], [4.213, 9.749, 22.226], [6.508, 3.774, 12.316], [9.466, 9.746, 22.23], [8.317, 1.0, 22.658], [5.467, 6.248, 20.65], [2.745, 6.249, 20.845], [1.63, 4.5, 21.137], [5.16, 6.436, 18.54], [3.84, 2.071, 15.732], [0.342, 6.274, 18.262], [9.463, 6.246, 22.232], [5.507, 4.502, 22.609], [7.67, 8.165, 15.303], [0.961, 4.486, 18.991], [0.257, 8.002, 22.599], [5.68, 7.202, 16.653], [9.108, 3.094, 17.468], [1.63, 8.0, 21.129], [1.581, 9.948, 16.933], [8.315, 4.5, 22.661], [6.806, 9.976, 17.002], [0.256, 4.495, 22.607], [4.12, 4.719, 17.967], [9.575, 0.733, 18.274], [7.954, 7.545, 17.157], [5.842, 2.0, 15.085], [4.195, 8.68, 14.1], [6.879, 7.995, 21.131], [3.528, 5.644, 13.691], [2.743, 2.752, 20.849], [4.166, 8.117, 18.705], [7.866, 1.778, 15.385], [5.532, 3.565, 14.068], [0.218, 2.742, 20.651], [5.184, 3.157, 18.598], [7.997, 6.246, 20.839], [6.811, 7.847, 18.914], [5.464, 2.758, 20.649], [6.88, 1.0, 21.131], [2.742, 9.75, 20.837], [0.38, 9.707, 18.525], [5.506, 1.001, 22.598], [7.897, 1.401, 17.385], [5.318, 9.86, 18.502], [8.317, 7.992, 22.658], [1.529, 1.004, 19.017], [7.992, 2.751, 20.844], [3.066, 8.003, 22.656], [9.574, 8.322, 17.935], [4.213, 2.751, 22.235], [1.382, 7.917, 18.972], [1.627, 0.999, 21.131], [6.49, 4.608, 19.055], [3.066, 0.998, 22.656], [1.519, 2.607, 16.932], [0.215, 9.751, 20.645], [5.507, 8.0, 22.602], [5.862, 8.92, 15.466], [0.26, 2.627, 18.488], [3.066, 4.503, 22.666], [4.215, 6.25, 22.235], [2.816, 1.02, 17.134], [5.466, 9.745, 20.642], [6.73, 1.011, 19.053], [9.088, 5.898, 17.138], [6.185, 2.621, 17.008], [0.222, 6.245, 20.652], [5.529, 0.209, 14.159], [0.257, 0.995, 22.605], [7.989, 9.747, 20.849], [9.312, 4.104, 15.277], [4.273, 9.835, 16.668], [0.774, 3.169, 14.099], [2.638, 8.031, 16.113], [4.2, 1.168, 18.564], [9.307, 5.579, 11.825], [1.558, 6.008, 16.74], [2.704, 4.156, 15.287], [7.753, 8.018, 11.069], [7.988, 4.571, 13.381]]}, "structure_after_r2SCAN": {"cell_angstrom": [10.5, 10.5, 28.0], "elements": "Si O Si O O Si Si O Si O O O O Si O Si O O O O Si O Si O O Si Si Si O O O O Si O O Si O O O Si O O O Si O Si O O O O O O O Si Si O O O O O O O Si Si Si O Si O O Si O O Hf Hf Hf Hf Hf O O O Hf Hf O Hf Hf O O O O O O Hf O O O O O O Hf Hf O Hf O O O O O O Hf O O O Hf O Hf O Hf Hf O O O O O Hf O Hf O O O O O Hf Hf O Hf Hf O O O O O O O O Nd O O Nd O Nd O Nd O O", "tags": "1111001010010000000001011110000101010010101000101011001100011111111100112221222221112211211212121111121211121212221211212212121212211221211121221111111111", "positions_angstrom": [[7.791, 5.082, 8.973], [4.815, 4.453, 11.418], [2.796, 1.268, 10.942], [0.067, 6.005, 13.812], [0.617, 8.298, 5.826], [5.634, 7.336, 8.506], [4.269, 5.816, 12.083], [6.863, 6.361, 8.956], [0.506, 7.543, 13.6], [8.092, 10.269, 7.902], [0.619, 5.64, 5.961], [5.294, 8.079, 9.876], [3.835, 1.949, 5.335], [0.667, 4.243, 6.791], [4.625, 6.351, 7.68], [8.202, 0.136, 6.307], [4.425, 3.103, 7.577], [7.179, 9.641, 5.496], [0.771, 4.534, 8.39], [8.822, 2.155, 8.536], [4.677, 1.736, 8.415], [7.677, 4.407, 10.43], [8.435, 2.931, 7.169], [2.095, 8.675, 9.985], [5.727, 6.718, 12.119], [2.041, 7.412, 10.99], [4.586, 9.983, 12.929], [1.352, 7.004, 6.422], [7.817, 1.752, 6.185], [5.42, 7.312, 5.334], [9.778, 3.491, 6.469], [8.587, 10.199, 12.614], [3.579, 0.453, 5.978], [9.898, 1.867, 12.225], [2.006, 3.444, 6.359], [6.146, 8.029, 11.256], [9.753, 10.49, 5.827], [1.272, 7.04, 8.055], [5.754, 9.399, 11.972], [5.799, 8.831, 5.9], [7.154, 2.039, 12.4], [2.869, 7.014, 5.873], [3.49, 0.224, 12.015], [7.788, 0.97, 8.95], [6.238, 1.427, 8.739], [0.658, 9.84, 6.323], [0.22, 4.156, 11.432], [2.009, 0.063, 5.769], [10.074, 9.35, 10.36], [0.725, 9.852, 7.932], [8.115, 0.677, 10.464], [0.848, 8.397, 14.861], [3.978, 0.544, 7.556], [3.627, 3.347, 6.181], [9.042, 9.033, 11.6], [1.563, 0.642, 10.082], [5.976, 8.555, 7.493], [4.214, 4.76, 5.582], [7.401, 4.099, 7.692], [1.714, 7.789, 12.5], [9.744, 7.983, 12.595], [3.916, 1.779, 9.871], [0.647, 2.958, 12.374], [0.404, 5.984, 8.953], [8.463, 1.191, 11.993], [3.374, 6.55, 10.925], [0.955, 9.752, 9.553], [9.27, 5.869, 8.978], [4.566, 9.791, 5.417], [4.319, 6.324, 6.078], [2.103, 2.373, 11.88], [0.784, 6.495, 10.428], [7.035, 4.696, 20.806], [9.622, 2.942, 21.905], [4.372, 9.945, 21.898], [6.568, 3.921, 12.186], [9.625, 9.942, 21.902], [8.476, 1.196, 22.33], [5.626, 6.443, 20.322], [2.904, 6.444, 20.518], [1.788, 4.695, 20.809], [5.303, 6.604, 18.225], [3.98, 2.277, 15.524], [0.516, 6.447, 17.934], [9.622, 6.441, 21.904], [5.666, 4.698, 22.281], [7.801, 8.297, 15.002], [1.097, 4.668, 18.671], [0.416, 8.197, 22.271], [5.785, 7.37, 16.339], [9.227, 3.258, 17.19], [1.789, 8.196, 20.801], [1.716, 10.142, 16.627], [8.474, 4.695, 22.333], [6.948, 10.147, 16.674], [0.415, 4.691, 22.279], [4.262, 4.882, 17.619], [9.73, 0.899, 17.932], [8.119, 7.679, 16.85], [5.951, 2.172, 14.814], [4.197, 8.79, 13.967], [7.038, 8.19, 20.803], [3.535, 5.722, 13.492], [2.902, 2.947, 20.521], [4.308, 8.28, 18.403], [8.0, 1.95, 15.068], [5.56, 3.783, 13.905], [0.377, 2.937, 20.323], [5.332, 3.336, 18.275], [8.156, 6.441, 20.511], [6.954, 8.031, 18.585], [5.623, 2.953, 20.322], [7.039, 1.195, 20.803], [2.901, 9.946, 20.51], [0.511, 9.877, 18.204], [5.665, 1.197, 22.27], [8.053, 1.553, 17.054], [5.479, 10.043, 18.201], [8.476, 8.188, 22.33], [1.673, 1.18, 18.705], [8.151, 2.947, 20.516], [3.225, 8.199, 22.328], [9.704, 8.464, 17.664], [4.372, 2.947, 21.908], [1.552, 8.102, 18.61], [1.786, 1.195, 20.804], [6.63, 4.805, 18.718], [3.225, 1.194, 22.329], [1.644, 2.78, 16.656], [0.374, 9.946, 20.317], [5.666, 8.196, 22.274], [6.003, 9.065, 15.193], [0.388, 2.802, 18.186], [3.225, 4.698, 22.338], [4.374, 6.446, 21.907], [2.96, 1.191, 16.883], [5.624, 9.941, 20.315], [6.896, 1.184, 18.725], [9.272, 6.048, 16.794], [6.358, 2.795, 16.707], [0.381, 6.44, 20.324], [5.512, 0.366, 13.961], [0.416, 1.19, 22.277], [8.148, 9.942, 20.521], [9.407, 4.25, 15.054], [4.404, 10.018, 16.423], [0.819, 3.344, 13.954], [2.796, 8.228, 15.965], [4.358, 1.36, 18.296], [9.309, 5.774, 11.754], [1.788, 6.144, 16.463], [2.797, 4.314, 15.142], [7.783, 8.102, 11.048], [8.03, 4.73, 13.26]]}, "notes_on_the_results": {"known_limit": "Where our DFT code holds a lanthanide's 4f shell in the core, it uses pslibrary's PAW files with an added f projector. That projector was set by agreement with VASP, so a repeat in VASP isn't wholly independent. "}, "run_times": ["melt and quench of 2 cells with the learned potential PET-MAD, 64 runs (154 atoms): 2,499 to 5,071 s each on 4 vCPUs (AMD EPYC, Intel Xeon).", "r²SCAN relaxation in our DFT code, 127 runs (154 atoms): 107 to 627 s each on 16 vCPUs (AMD EPYC, Intel Xeon).", "HSE06 single point in our DFT code, 4 runs (154 atoms): 523 to 857 s each on 16 vCPUs (AMD EPYC, Intel Xeon)."]}